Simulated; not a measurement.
{"formula": "MgHf2", "space_group": "I4/mmm", "property": "Bader charges", "method": {"name": "r²SCAN, with Bader's analysis of the density", "program": "our DFT code", "known_error": "In our tests on over 100 crystals, our DFT code's and VASP's mean charges of an element differed by 0.01 e in the median, and by about 0.3 e at most, in perchlorates, where our DFT code's match a calculation with all the electrons."}, "notes": ["A Bader charge is not an oxidation state: in a salt it's usually smaller, and in an alloy it also counts how the atoms share the space.", "Our own script averages the atoms' charges, and gives any maximum of the density on a bond between two like atoms of a non-metal or metalloid to those atoms.", "Electrons between the atoms, as in an electride, count as an atom's unless the density has a maximum there.", "The values leave out spin–orbit coupling."], "caution": "Some of these results are doubtful; see the notes after them.", "values": {"mean_charges_e": {"Mg": 1.22, "Hf": null}, "mean_basin_volumes_Å3": {"Mg": 9.6, "Hf": 28.7}, "electrons_outside_the_atoms_per_formula_unit": null}, "structure": {"cell": {"a": 3.059, "c": 14.535}, "sites": [["Mg", "2a", 0, 0, 0], ["Hf", "4e", 0, 0, 0.3231]], "relaxed_in": "r²SCAN", "starting_structure": "a calculated one, made by putting other elements into a structure from the Materials Project or the Crystallography Open Database and relaxing it with the learned potential PET-OMat"}, "ground_state": {"method": "r²SCAN", "program": "our DFT code", "energy_above_hull_meV_per_atom": 18, "magnetic_order": "none"}, "notes_on_the_results": {"notes": ["The density has maxima away from the nuclei, whose 0.23 electrons per formula unit belong to no atom.", "Some are so faint that a small change of the density could remove them. Hf has −0.49 e with them and about −0.61 without, so its charge is not settled.", "The remaining notes are on the crystal's structure and ground state.", "Learned potentials relaxed some other structures of this formula and put them higher, and DFT didn't calculate them, so one may still be lower."]}, "run_times": {"this_property": ["Our DFT code, r²SCAN single point with Bader charges (3 atoms, 3,125 k-points): 29 s on 4 vCPUs (AMD EPYC)."]}}